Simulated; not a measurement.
{"formula": "NiPdTeO6", "space_group": "P4_2nm", "property": "a calculation that gave no result", "of": {"calculation": "magnetocrystalline anisotropy", "settings": {"functional": "r2SCAN", "self-consistent": false}}, "method": {"name": "magnetocrystalline anisotropy, for the crystal as relaxed in r²SCAN+U (U = 2.4 eV on Ni)", "program": "dft"}, "notes": ["The remaining notes are on the crystal's structure and ground state.", "In our tests on oxides of divalent Mn or Ni, the gap in r²SCAN with a U was mostly too narrow, by up to 1.8 eV.", "r²SCAN+U can choose the wrong magnetic order, or give one to a crystal that really has none."], "structure": {"cell": {"a": 4.581, "c": 9.201}, "sites": [["Ni", "2a", 0, 0, 0], ["Pd", "2a", 0, 0, 0.3327], ["Te", "2a", 0, 0, 0.6679], ["O", "4c", 0.1903, 0.1903, 0.5042], ["O", "4c", 0.1926, 0.1926, 0.829], ["O", "4c", 0.1997, 0.1997, 0.1664]], "relaxed_in": "r²SCAN+U (U = 2.4 eV on Ni)", "starting_structure": "a calculated one from the Alexandria database"}, "ground_state": {"method": "r²SCAN+U", "program": "dft", "energy_above_hull_meV_per_atom": 0, "magnetic_order": "antiferromagnetic"}, "notes_on_the_results": {"notes": ["The anisotropy is not settled, since the spins' response to spin–orbit coupling comes out unstable. An unstable response may be the method's fault, or the calculated collinear order may be no minimum."]}, "run_times": {"this_calculation": ["r²SCAN single point with force-theorem magnetic anisotropy, stopped by an error, 3 runs (36 atoms, 54 k-points, spin-polarised): 3.5 to 5.6 min each on 16 vCPUs (AMD EPYC), summing to 13 min."]}}